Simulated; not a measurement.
{"formula": "AgHg2PdF8", "space_group": "P2/m", "property": "relaxed structure and formation energy", "method": {"name": "r²SCAN", "program": "dft", "known_error": "On oxides and halides in our tests, it missed measured formation enthalpies by 0.07 eV per atom and volumes by 1% on average. Its competing phases and elements may have used any of our builds. Put on one zero, their energies agreed within 0.13 meV per atom in nine of ten, but about one magnetic run in fifty ended in another state."}, "notes": ["The values with spin–orbit coupling rest on a further run, with no atom moved and the spins started along c. All the others leave it out.", "The hull is built from a list of measured and predicted phases of these elements, in the same method. Most of those were relaxed by a learned potential and then loosely by DFT, which in a few left the potential's cell as it was.", "In our tests the cohesive energies of 22 transition metals missed by 0.4 eV per atom on average, and a compound carries its elements' errors in proportion.", "A label such as F1 counts that element's sites, in the structure's order.", "Our list of phases has no other structure of this formula, so none was compared.", "Its gap is called direct or indirect in the zone of the magnetic cell, which is twice as large as the crystal's primitive cell and folds its bands.", "r²SCAN can choose the wrong magnetic order, or give one to a crystal that really has none."], "caution": "Some of these results are doubtful; see the notes after them.", "values": {"formation_energy_eV_per_atom": -1.47, "energy_above_hull_meV_per_atom": 51, "cohesive_energy_eV_per_atom": 2.71, "band_gap_eV": 0.58, "gap_is_direct": false, "least_direct_gap_eV": 0.62, "density_g_per_cm3": 6.95, "volume_Å3_per_atom": 15.28, "magnetic_order": "antiferromagnetic", "kind_of_order_is_decided_in_this_method": true, "net_moment_μB_per_formula_unit": 0.0, "formation_energy_with_spin_orbit_eV_per_atom": -1.461, "band_gap_with_spin_orbit_eV": 0.57, "dimensions_of_bonding": 3, "is_polar": false, "nearest_neighbours_Å": {"Pd–F": 1.97, "Hg–F": 2.26, "Ag–F": 2.31}, "neighbours": {"Ag": "6 F (2 at 2.31 and 4 at 2.49 Å)", "Hg": "6 F (2 at 2.26, 2 at 2.29 and 2 at 2.39 Å) [HgF₆ octahedron, angles 74 to 104°]", "Pd": "6 F (4 at 1.97 and 2 at 2.20 Å)", "F1": "2 Hg at 2.26 Å and 1 Ag at 2.31 Å", "F2": "1 Pd at 2.20 Å and 2 Hg at 2.29 Å", "F3": "1 Pd at 1.97 Å, 1 Hg at 2.39 Å and 1 Ag at 2.49 Å"}, "shortest_distances_of_other_pairs_Å": {"Hg–Hg": 3.56, "Ag–Pd": 3.58, "Hg–Pd": 3.98, "Ag–Hg": 3.99}, "lowest_mixture_of_other_formulas": [{"formula": "HgF2", "space_group": "Fm-3m", "share_of_atoms": 0.5, "formation_energy_eV_per_atom": -1.614, "structure_is_from": "the Materials Project"}, {"formula": "Ag2PdF6", "space_group": "P4_2/mnm", "share_of_atoms": 0.375, "formation_energy_eV_per_atom": -1.435, "structure_is_from": "OQMD"}, {"formula": "PdF2", "space_group": "Pa-3", "share_of_atoms": 0.125, "formation_energy_eV_per_atom": -1.412, "structure_is_from": "the Materials Project"}], "energy_above_that_mixture_meV_per_atom": 51}, "structure": {"cell": {"a": 4.886, "b": 7.167, "c": 5.236, "beta": 90.73}, "sites": [["Ag", "1a", 0, 0, 0], ["Hg", "2l", 0.5, 0.2513, 0.5], ["Pd", "1b", 0, 0.5, 0], ["F", "2m", 0.3826, 0, 0.2632], ["F", "2n", 0.3602, 0.5, 0.2558], ["F", "4o", 0.1219, 0.2948, 0.778]], "relaxed_in": "r²SCAN", "before_relaxation": {"source": "a calculated one from the Alexandria database", "space_group": "P2/m", "cell": {"a": 5.031, "b": 7.233, "c": 5.471, "beta": 90.09}, "sites": [["Ag", "1a", 0, 0, 0], ["Hg", "2l", 0.5, 0.2522, 0.5], ["Pd", "1b", 0, 0.5, 0], ["F", "2m", 0.301, 0, 0.321], ["F", "2n", 0.2855, 0.5, 0.3147], ["F", "4o", 0.1939, 0.2915, 0.837]]}}, "notes_on_the_results": {"notes": ["DFT reaches this structure both by itself and after a learned potential has taken the relaxation's first steps. No distortion of lower symmetry was looked for, except any that an order of spins or orbitals brings, so the crystal may be unstable against one.", "The crystal's relaxation moved far from the starting structure.", "Through its 6 F, Ag shares edges with 2 Pd, and corners with 8 Hg. Through its 6 F, Hg shares edges with 2 Hg, and corners with 4 Ag and 4 Pd. Through its 6 F, Pd shares edges with 2 Ag, and corners with 8 Hg.", "The formation energy is relative to fcc Ag, solid Hg, fcc Pd (ferromagnetic in r²SCAN, unlike the real metal; the moments lower that metal by about 10 meV per Pd atom) and F₂ molecules.", "The PdF₂ in the mixture lies 2 meV per atom below its usual form, which is in space group P4_2/mnm (COD 2310524).", "Without a U, the gap in r²SCAN of a compound with moments on an open d shell can be several times too narrow."]}, "run_times": {"relaxation_and_ground_state": ["The learned potential PET-MAD, first guess at the structure, which DFT may not use (12 atoms): 14 s on 4 vCPUs (AMD EPYC).", "r²SCAN single point, 13 runs (12 atoms): from 14 s (72 k-points, light settings) to 31 s (96 k-points, spin-polarised, light settings) on 4 vCPUs (Intel Xeon), summing to 5.0 min.", "r²SCAN single point, 16 runs (spin-polarised): from 10 s (24 atoms, 45 k-points, light settings) to 43 s (24 atoms, 48 k-points, light settings) on 16 vCPUs, summing to 4.7 min.", "r²SCAN relaxation, 9 runs (spin-polarised): from 8 s (12 atoms, 60 k-points, 2 steps) to 53 s (24 atoms, 48 k-points, 16 steps) on 16 vCPUs (Intel Xeon), summing to 3.7 min.", "r²SCAN single point with band energies, 3 runs (24 atoms, spin-polarised): from 14 s (36 k-points, bands at 14 k-points) to 65 s (108 k-points, bands at 121 k-points) on 16 vCPUs (Intel Xeon), summing to 1.9 min.", "r²SCAN+SOC single point with band energies (24 atoms, 36 k-points, bands at 14 k-points): 97 s on 16 vCPUs (Intel Xeon).", "Together these used 3.5 vCPU-hours."]}}